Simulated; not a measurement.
{"formula": "Li6Cr2O7", "space_group": "P-1", "property": "magnetic ground state among collinear orders", "method": {"name": "r²SCAN+U (U = 1 eV on Cr)", "program": "dft", "known_error": "On oxides and halides with a U in our tests, it told rightly whether a magnet has a net moment or is an antiferromagnet in 158 of 184, missed measured ordered moments by 0.3 μB on average, and gave an order to 10 of 11 that really have none. Its competing phases and elements may have used any of our builds. Put on one zero, their energies agreed within 0.13 meV per atom in nine of ten, but about one magnetic run in fifty ended in another state."}, "notes": ["The moments are spins alone, and a site's is that within a sphere whose radius is about 0.4 of its atom's shortest bond.", "In our tests on oxides, the gap in r²SCAN with a U missed measured ones by 0.5 eV on average, and was about as often too wide as too narrow."], "caution": "Some of these results are doubtful; see the notes after them.", "structure": {"cell": {"a": 5.002, "b": 4.917, "c": 5.667, "alpha": 73.35, "beta": 89.04, "gamma": 79.32}, "sites": [["Li", "2i", 0.1321, 0.2685, 0.1591], ["Li", "2i", 0.1439, 0.295, 0.6948], ["Li", "2i", 0.4242, 0.7458, 0.5635], ["Cr", "2i", 0.3547, 0.7468, 0.0772], ["O", "1a", 0, 0, 0], ["O", "2i", 0.2393, 0.5312, 0.3558], ["O", "2i", 0.2802, 0.529, 0.873], ["O", "2i", 0.5049, 1.0069, 0.7713]], "relaxed_in": "r²SCAN+U (U = 1 eV on Cr)", "starting_structure": "a calculated one from the Open Quantum Materials Database"}, "values": {"magnetic_order": "antiferromagnetic", "kind_of_order_is_decided_in_this_method": true, "net_moment_μB_per_formula_unit": 0.0, "site_moments_μB": {"Cr": [1.61, -1.61]}, "list_of_orders": [{"order": "the ground state's order (spins opposed in none of the Cr–Cr pairs at 2.93 Å, all at 3.02 Å, all at 3.92 Å and none at 4.81 Å)", "energy_meV_per_magnetic_atom": -21}, {"order": "spins opposed in none of the Cr–Cr pairs at 2.93 Å, all at 3.02 Å, all at 3.92 Å and all at 4.81 Å", "energy_meV_per_magnetic_atom": -18.9}, {"order": "spins opposed in none of the Cr–Cr pairs at 2.93 Å, none at 3.02 Å, all at 3.92 Å and none at 4.81 Å", "energy_meV_per_magnetic_atom": -16.9}, {"order": "spins opposed in none of the Cr–Cr pairs at 2.93 Å, none at 3.02 Å, all at 3.92 Å and all at 4.81 Å", "energy_meV_per_magnetic_atom": -15.2}, {"order": "parallel spins", "energy_meV_per_magnetic_atom": 0}]}, "ground_state": {"method": "r²SCAN+U", "program": "dft", "energy_above_hull_meV_per_atom": 25}, "notes_on_the_results": {"notes": ["By their coarse meshes of k-points, the list's energies can be several meV off.", "Spins are parallel out to 2.94 Å, and opposed in all of the Cr–Cr pairs at 3.02 Å and in all at 3.89 Å. The spins form alternating (0 1 −2) layers, 2.1 Å apart. The pairs that O bridges at over 140° are Cr–O–Cr at 3.89 Å (180°), all opposed.", "This is the lowest state found from 17 collinear starts. The list's distances and energies, per Cr, are from rougher runs with fewer k-points, on the structure relaxed from parallel spins. With the two compared states relaxed and with the full k-points, this state lies 22 meV per Cr below parallel spins. The list leaves out further states, from −11.5 up.", "The electrons with a U may settle in several states, and this is the lowest that a search found in this cell."]}}